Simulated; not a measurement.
{"formula": "NiScTeO6", "space_group": "P4_2nm", "property": "lattice thermal conductivity", "of": {"temperature_K": 300}, "method": {"name": "the phonons' Boltzmann equation with three-phonon, four-phonon and isotope scattering but none by spins, and wave-like tunnelling between branches, on forces from r²SCAN+U", "program": "The DFT code, phono3py 4.13 and FourPhonon 1.3, with our own scripts for the force constants", "known_error": "Our test against measurement left out runs that failed such a check."}, "notes": ["The crystal is taken as perfectly ordered, and any mixing of its elements on one kind of site, as in a solid solution, would usually lower the conductivity, and greatly if their masses differ widely.", "An element's sites are numbered in the order in which the structure lists them.", "Wavevectors q are in the reciprocal axes of the conventional cell.", "The values leave out spin–orbit coupling.", "The remaining notes are on the crystal's structure and ground state.", "In our tests on oxides, the gap in r²SCAN with a U missed measured ones by 0.5 eV on average, and was about as often too wide as too narrow.", "r²SCAN+U can choose the wrong magnetic order, or give one to a crystal that really has none."], "caution": "Some of these results are doubtful; see the notes after them.", "values": {"conductivity_W_per_m_K": null}, "structure": {"cell": {"a": 4.691, "c": 9.043}, "sites": [["Ni", "2a", 0, 0, 0], ["Sc", "2a", 0, 0, 0.3303], ["Te", "2a", 0, 0, 0.6648], ["O", "4c", 0.1815, 0.1815, 0.8337], ["O", "4c", 0.1949, 0.1949, 0.5119], ["O", "4c", 0.2046, 0.2046, 0.1621]], "relaxed_in": "r²SCAN+U (U = 2.4 eV on Ni)", "starting_structure": "a calculated one from the Alexandria database"}, "ground_state": {"method": "r²SCAN+U", "program": "dft", "energy_above_hull_meV_per_atom": 93, "magnetic_order": "antiferromagnetic"}, "notes_on_the_results": {"notes": ["The conductivity isn't settled, since the fitted force constants miss the cubic forces by 31.7%, where the limit is 25%. That is a failure of the fit, which in a magnet or a metal can come of the electrons changing their state as the atoms move.", "The solution itself came to 4.16 W/(m K), as a mean over directions. That and the figures below may be far off, and count as no values. The force constants were fitted to the forces in 40 randomly displaced supercells, without the long-range forces of Born charges, which couldn't be calculated.", "By direction, the solution came to 4.30 W/(m K) in the plane of a and b, and 3.87 along c.", "The forces are those of the antiferromagnetic state that was calculated, at 0 K. Its spins or orbitals then have less symmetry than the crystal, so the fit averages the force constants over their domains, and misses the harmonic forces by 4.5%. Heat that the spins carry is left out, and so is their scattering of phonons. That scattering would lower the lattice's part, above all where the spins are disordered. In our test at 300 K, MnF₂, MnO and MnTe, and NiO and Fe₂O₃ with a U, came out at 0.7 to 1.4 times their measured conductivities, but Cr₂O₃ at 3.4 times.", "The heat capacity is 2.79 MJ/(m³ K). In displacements as large as classical thermal motion's, the cubic forces are 16% of the harmonic ones. The strongest bonds set that figure, which says little of a loosely held atom. Over all the modes, most of which carry little heat, the phonons' widths are on average 2.5% of their frequencies. Four-phonon collisions make 7% of the scattering of those that carry the heat.", "Half of the heat is carried by phonons below 95 cm⁻¹, and nine tenths below 264, in a spectrum that reaches 758. Half is carried by free paths of over 8.0 nm, in modes that hold 2.1% of the heat capacity. Half is carried by phonons that are faster than 3.3 km/s, and half by those that live longer than 2.2 ps. These medians follow whichever modes still carry the heat, so more scattering can raise them.", "By frequency, in steps of 50 cm⁻¹ from zero, the shares of the heat are 22, 33, 21, 7, 5, 5 and 3%, with 3% above 350. By branch, counted from the lowest at each wavevector, the first 6 carry 18, 17, 24, 6, 8 and 3%, and the other 48 together 23%.", "These are the 8 modes with the largest shares of the heat on this mesh of 405 wavevectors, each with its number of equivalent wavevectors, its frequency, speed and lifetime, and their joint share: branch 3 at q = (1/9, 0, 0), ×4, 49 cm⁻¹, 6.1 km/s, 24 ps, 9.6%; branch 3 at q = (0, 0, 1/5), ×2, 60 cm⁻¹, 8.0 km/s, 16 ps, 5.1%; branch 1 at q = (1/9, 0, 1/5), ×8, 41 cm⁻¹, 3.7 km/s, 19 ps, 4.7%; branch 2 at q = (1/9, 1/9, 0), ×4, 27 cm⁻¹, 2.7 km/s, 52 ps, 3.4%; branch 2 at q = (1/9, 1/9, 1/5), ×8, 56 cm⁻¹, 5.2 km/s, 4.2 ps, 1.9%; branch 5 at q = (1/9, 0, 2/5), ×8, 122 cm⁻¹, 6.3 km/s, 3.2 ps, 1.7%; branch 2 at q = (2/9, 1/9, 0), ×8, 59 cm⁻¹, 5.2 km/s, 4.3 ps, 1.7%; branch 1 at q = (2/9, 1/9, 1/5), ×16, 57 cm⁻¹, 4.2 km/s, 3.0 ps, 1.5%. The modes nearest Γ also stand for the longer waves that the mesh misses, so their shares, and those of the lowest frequencies, depend on the mesh.", "It would be 7% higher without four-phonon scattering, 1% higher with one isotope of each element, and 4% lower by relaxation times, which treat every collision as resisting the flow. Tunnelling between modes gives 12% of it, or 0.49 W/(m K), which is left out of the shares of the heat above. Our own correction for the longest sound waves, which phono3py's mesh samples poorly, gives 11% of the conductivity. In grains of 100 nm, whose walls scatter every phonon, it is 3.41 W/(m K), or 82% as much. That includes 0.50 W/(m K) of tunnelling, which was calculated again with the walls' scattering added to the modes' widths. Of the heat in those grains, tunnelling aside, half is carried below 111 cm⁻¹ and nine tenths below 285, and the lowest three branches carry 52%. With tunnelling, the conductivity within such a grain is 3.50 W/(m K) along a, 3.50 along b and 3.22 along c. Tunnelling isn't calculated again for the mean values without four-phonon scattering and with one isotope of each element, but is held at 0.49 W/(m K).", "By the fitted force constants, the lowest optical mode at Γ is 96 cm⁻¹, moving the atoms mostly perpendicular to c, with 45% of its kinetic energy on Te, 28% on O (13% on O1) and 25% on Sc; and the lowest mode of the waves that double the cell, at Z, is 33 cm⁻¹, moving the atoms mostly perpendicular to c, with 39% of its kinetic energy on Te, 33% on O (15% on O1 and 10% on O3), 15% on Ni and 13% on Sc. Under 40 cm⁻¹ the fit can be off by tens of cm⁻¹, and can hide a weak instability. A mode can be low because its atoms are heavy, so these shares needn't show which atom is held most loosely.", "A separate calculation of its harmonic spectrum, by frozen waves, found no imaginary mode at its own wavevectors.", "The remaining notes are on the crystal's structure and ground state.", "In its magnetic order, a distortion strains the crystal by up to 0.9% and shifts atoms by up to 0.05 Å, which is averaged out in the structure that is given.", "The ground state's band edges weren't searched for again with spin–orbit coupling, so its gap with that may be too wide."]}, "run_times": {"this_property": ["Drawing of randomly displaced supercells: 3 s on 4 vCPUs (Intel Xeon).", "r²SCAN+U single point, 44 runs (spin-polarised): from 3.2 min (108 atoms, 18 k-points) to 22 min (180 atoms, 32 k-points) on 16 vCPUs, summing to 5.9 h.", "PBEsol+U single point, 2 runs (36 atoms, 24 k-points, spin-polarised): 28 to 30 s each on 4 vCPUs (AMD EPYC).", "PBEsol+U single point (36 atoms, 224 k-points, spin-polarised): 1.9 min on 16 vCPUs (AMD EPYC).", "PBEsol+U search for the lowest filling of the orbitals (36 atoms, 12 k-points, spin-polarised, light settings): 15 min on 4 vCPUs (Intel Xeon).", "PBEsol+U relaxation (36 atoms, 96 k-points, spin-polarised, 11 steps): 2.0 min on 16 vCPUs (AMD EPYC).", "PBEsol+U single point with band energies (36 atoms, 224 k-points, bands at 175 k-points, spin-polarised): 2.9 min on 16 vCPUs (AMD EPYC).", "phono3py and FourPhonon, phonon Boltzmann transport with three-phonon scattering and randomly sampled four-phonon processes, after a fit of force constants to given forces (18 atoms, 405 three-phonon q-points): 5.2 min on 16 vCPUs (AMD EPYC).", "Together these used 98 vCPU-hours."]}}